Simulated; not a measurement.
{"formula": "Cs2KPuCl6", "space_group": "P2_1/c", "property": "relaxed structure and formation energy", "method": {"name": "r²SCAN+rVV10", "program": "dft", "known_error": "On compounds of Pa to Cm in our tests, with or without rVV10, it missed over 50 measured formation enthalpies by 0.07 to 0.08 eV per atom and 147 volumes by 2.2% on average."}, "notes": ["A learned potential took the relaxation's first steps, and DFT finished it. No distortion of lower symmetry was looked for, except any that an order of spins or orbitals brings, so the crystal may be unstable against one.", "The values with spin–orbit coupling rest on a further run, with no atom moved and the spins started along c. All the others leave it out. With Pa to Cm we haven't tested the coupling's effect on the formation energy against measurement, and it can differ much between functionals and between programs.", "The hull is built from a list of measured and predicted phases of these elements, in the same method. Most of those were relaxed by a learned potential and then loosely by DFT, which in a few left the potential's cell as it was.", "In our tests the cohesive energies of Th to Cm missed by up to 1 eV per atom.", "The density takes Pu's mass number as 244.", "A label such as Cl1 counts that element's sites, in the structure's order.", "The formation energy is relative to bcc Cs, bcc K, distorted δ-Pu (not its usual form, antiferromagnetic in r²SCAN+rVV10, unlike the real metal) and Cl₂ molecules.", "A partly filled 5f shell has several states in r²SCAN, and a calculation can end in one that is up to 0.1 eV per atom above the lowest, with another gap and another ranking of the magnetic orders.", "The moments on plutonium are the spins alone, without the orbital moment, which opposes the spin and is usually as large or larger. The real moments on plutonium, and their order, may be quite different, or they may vanish. With five 5f electrons plutonium's real moment is about 1 μB at most, and with six it is zero, so a larger spin here doesn't mean a larger real moment.", "Plutonium has no stable isotope, so this crystal is radioactive.", "Its gap is called direct or indirect in the zone of the magnetic cell, which is twice as large as the crystal's primitive cell and folds its bands. r²SCAN puts the filled 5f levels of plutonium too high and the empty ones too low, so the real gap may be much wider than r²SCAN's, as it was by 1.5 to 2 eV in our tests of three dioxides.", "With spin–orbit coupling a gap in r²SCAN+rVV10 is usually too narrow, so it needn't be nearer the real one than the gap without.", "r²SCAN+rVV10 can choose the wrong magnetic order, or give one to a crystal that really has none."], "caution": "Some of these results are doubtful; see the notes after them.", "values": {"formation_energy_eV_per_atom": -2.436, "energy_above_hull_meV_per_atom": 10, "cohesive_energy_eV_per_atom": 3.84, "band_gap_eV": 1.16, "gap_is_direct": true, "least_direct_gap_eV": 1.16, "density_g_per_cm3": 3.64, "volume_Å3_per_atom": 34.78, "magnetic_order": "antiferromagnetic", "kind_of_order_is_decided_in_this_method": false, "net_moment_μB_per_formula_unit": 0.0, "formation_energy_with_spin_orbit_eV_per_atom": -2.425, "band_gap_with_spin_orbit_eV": 0.98, "dimensions_of_bonding": 3, "is_polar": false, "nearest_neighbours_Å": {"Pu–Cl": 2.71, "K–Cl": 3.01, "Cs–Cl": 3.46}, "neighbours": {"Cs": "9 Cl at 3.46 to 4.24 Å [1 more Cl at 4.64 Å]", "K": "6 Cl (4 at 3.01 and 2 at 3.03 Å) [KCl₆ octahedron]", "Pu": "6 Cl (2 at 2.71 and 4 at 2.72 Å) [PuCl₆ octahedron]", "Cl1": "1 Pu at 2.72 Å, 1 K at 3.01 Å and 3 Cs (1 at 3.52, 1 at 3.53 and 1 at 4.24 Å)", "Cl2": "1 Pu at 2.71 Å, 1 K at 3.03 Å and 3 Cs (1 at 3.46, 1 at 3.79 and 1 at 3.80 Å)", "Cl3": "1 Pu at 2.72 Å, 1 K at 3.01 Å and 3 Cs (1 at 3.50, 1 at 3.77 and 1 at 3.82 Å)"}, "lowest_mixture_of_other_formulas": [{"formula": "Cs3PuCl6", "space_group": "C2/c", "share_of_atoms": 0.667, "formation_energy_eV_per_atom": -2.456, "structure_is_by_analogy": true}, {"formula": "K2PuCl5", "space_group": "Pnma", "share_of_atoms": 0.267, "formation_energy_eV_per_atom": -2.459, "structure_is_from": "the Materials Project"}, {"formula": "KCl", "space_group": "Fm-3m", "share_of_atoms": 0.067, "formation_energy_eV_per_atom": -2.288, "structure_is_from": "the Materials Project"}], "energy_above_that_mixture_meV_per_atom": 10}, "structure": {"cell": {"a": 7.665, "b": 8.059, "c": 13.651, "beta": 124.41}, "sites": [["Cs", "4e", 0.2684, 0.0584, 0.7508], ["K", "2a", 0, 0, 0], ["Pu", "2d", 0.5, 0, 0.5], ["Cl", "4e", 0.1977, 0.0117, 0.2629], ["Cl", "4e", 0.2439, 0.685, 0.0342], ["Cl", "4e", 0.352, 0.2151, 0.0349]], "relaxed_in": "r²SCAN+rVV10", "before_relaxation": {"source": "a calculated one from the Alexandria database", "space_group": "P2_1/c", "cell": {"a": 7.944, "b": 8.245, "c": 13.889, "beta": 124.88}, "sites": [["Cs", "4e", 0.2649, 0.0521, 0.7508], ["K", "2a", 0, 0, 0], ["Pu", "2d", 0.5, 0, 0.5], ["Cl", "4e", 0.1919, 0.0254, 0.2673], ["Cl", "4e", 0.2661, 0.692, 0.0403], ["Cl", "4e", 0.3534, 0.2261, 0.0392]]}}, "notes_on_the_results": {"notes": ["Another structure of this formula, one built by analogy with a form of Cs₂KCeCl₆, in space group Fm-3m, lies 18 meV per atom above the crystal.", "The magnetic order is undecided, since the lowest states are too close to rank with confidence.", "Its band edges weren't searched for again with spin–orbit coupling, so its gap with that may be too wide."]}, "run_times": {"relaxation_and_ground_state": ["The learned potential PET-OMat, first guess at the structure, which DFT may not use (20 atoms): 9 s on 4 vCPUs (AMD EPYC).", "r²SCAN+rVV10 single point, 16 runs (spin-polarised): from 59 s (20 atoms, 12 k-points, light settings) to 6.0 min (80 atoms, 6 k-points, light settings) on 16 vCPUs (Intel Xeon), summing to 42 min.", "r²SCAN+rVV10 single point, 3 runs (spin-polarised): from 8.9 min (40 atoms, 4×4×4 k-mesh) to 57 min (80 atoms, 32 k-points) on 32 vCPUs (Intel Xeon), summing to 78 min.", "r²SCAN+rVV10 relaxation, 3 runs (spin-polarised): from 12 min (20 atoms, 18 k-points, 14 steps) to 32 min (40 atoms, 4×4×4 k-mesh, 3 steps) on 16 vCPUs (Intel Xeon), summing to 76 min.", "r²SCAN+rVV10 relaxation (40 atoms, 8 k-points, spin-polarised, 2 steps): 7.4 min on 32 vCPUs (Intel Xeon).", "r²SCAN+rVV10 relaxation, with its SCF unconverged (40 atoms, 8 k-points, spin-polarised): 5.5 min on 16 vCPUs (Intel Xeon).", "r²SCAN+rVV10 single point, with its SCF unconverged (80 atoms, 32 k-points, spin-polarised): 42 min on 32 vCPUs (Intel Xeon).", "r²SCAN+rVV10 single point, out of memory (80 atoms, 32 k-points, spin-polarised): 3 s on 32 vCPUs (Intel Xeon).", "r²SCAN+rVV10 single point with band energies, 3 runs (40 atoms, spin-polarised): from 8.3 min (6 k-points, bands at 12 k-points) to 23 min (4×4×4 k-mesh, bands at 55 k-points) on 16 vCPUs (Intel Xeon), summing to 47 min.", "r²SCAN+rVV10+SOC single point with band energies, with its SCF unconverged (40 atoms, 6 k-points, bands at 12 k-points): 49 min on 16 vCPUs (Intel Xeon).", "r²SCAN+rVV10+SOC single point with band energies (40 atoms, 6 k-points, bands at 12 k-points): 35 min on 32 vCPUs (Intel Xeon).", "Together these used 145 vCPU-hours."]}}